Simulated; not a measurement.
{"step": "Si–Si + HF → Si–F + H–Si", "site": "a vacancy of O", "place": "0.1 Å into the Si from interface 1, Si(001) under SiO₂", "stack": "SiO₂ on Si(001)", "series": ["the reactions of one O vacancy (at O197, a vacancy of O) in a stack of SiO₂ on Si(001), by the reagent", "the step Si–Si + HF → Si–F + H–Si, at the O vacancy of amorphous SiO₂ in a stack of SiO₂ on Si(001), by its depth at interface 1, Si(001) under SiO₂"], "model": "The clean cell has 258 atoms and is 12.2 × 12.2 Å in the plane. It repeats 18 Å of Si and 12 Å of amorphous SiO₂, with no vacuum. In the plane the Si has r²SCAN's lattice constant (a = 5.444 Å). The film is one small, fully bonded network of about 2.3 g/cm³, which stands in for the glass. The channel's atoms with one, two and three bonds to O number 2, 6 and 2 at interface 1, and 4, 5 and 2 at interface 2. The cell is one of 48 networks that were annealed by switching bonds under a model of springs, with six H atoms on chosen sorts of site. The learned potential PET-MAD relaxed the lowest, and r²SCAN chose among eight for a low energy, a clean gap, a small field in the channel and a usual density. The cell was aged until 47 anneals and pushes with PET-MAD proposed nothing that r²SCAN put 0.01 eV lower. r²SCAN then relaxed its atoms and its period. A real interface has many local structures, and this is only one.", "method": "Plane-wave PAW DFT in our DFT code, with waves that fade out about a cutoff of 510 eV and end at 561, the one k-point (¼, ¼, ¼) and 0.01 eV of Gaussian smearing. A model of springs sketched routes for this step, with its possible partners and the sides from which they meet. A learned potential followed those, and proposed 3 routes. The meta-GGA r²SCAN took a single point at each one's top, and relaxed the ends of the lowest 2, with all atoms free in a fixed lattice. It ran a climbing-image nudged elastic band of five inner images on 1 of them. The screened hybrid HSE06 then relaxed that route's ends and band again. The values in the double range-separated hybrid HISS are single points on HSE06's structures. The values in r²SCAN+rVV10 and the GGA RPBE are single points on r²SCAN's structures. The periodic images of each stage's fitted dipole are removed by this study's own model of layered dielectrics. Every functional's start, top and end were solved with a search for lower electronic states. This is one step at one site of one model, and another mechanism can be lower. The energies have no vibrations, tunnelling or temperature.", "known_errors": "Against 10 measured activation energies of H₂'s reaction with dangling bonds and of the H's loss, with zero-point terms, HSE06 was 0.35 eV off on average (16% of their size). That missed our marks, but beat predicting no change between like cases. The others' mean misses were: HISS 0.36 eV (17%), r²SCAN 0.39 eV (18%). At the Si and Ge of a channel, its barriers counted from H₂ in the gas were on average 0.33 eV too low (21%), and its energies to free an H atom 0.48 eV too high (18%). Some of the measured barriers count from H₂ dissolved in the oxide, which could move that first error by 0.1 eV (6%) either way. Those are all in Si, SiGe, SiC or SiO₂, and no other material's, passivant's or step's energy was checked. In 162 cases drawn at random, a wider search from another seed found a top over 0.1 eV lower in r²SCAN for 11, by up to 1.05 eV (65% of its barrier). In 124 cases, VASP's r²SCAN barrier on the same structures differed by 0.01 eV on average (0.9%). A site alone was relaxed once from the clean stack's structure, with no search for lower forms. ", "conventions": "The reaction energy is the end's less the start's. Each is this route's own local minimum, with the reactants or the products side by side, and their lowest form can lie well under it. Atoms keep their numbers in the clean stack, but for added ones and the site's own H, which follow those, and z runs across the layers. Each near atom is given in one periodic image, so a bond may cross the cell's edge. An IAO charge is an atom's charge in our DFT code's intrinsic atomic orbitals.", "bonds_in_HSE06": {"broken": ["Si130–Si158", "F259–H260"], "formed": ["Si130–H260", "Si158–F259"]}, "barrier_eV": {"HSE06": 1.6, "HISS": 1.67, "r²SCAN": 1.42, "r²SCAN+rVV10": 1.4, "RPBE": 1.67}, "reverse_barrier_eV": {"HSE06": 2.0, "HISS": 2.24, "r²SCAN": 1.99, "r²SCAN+rVV10": 1.97, "RPBE": 1.69}, "reaction_energy_eV": {"HSE06": -0.41, "HISS": -0.57, "r²SCAN": -0.57, "r²SCAN+rVV10": -0.57, "RPBE": -0.02}, "eV over the neutral site alone and HF in the gas": {"start": {"HSE06": -0.26, "HISS": -0.28, "r²SCAN": -0.38, "r²SCAN+rVV10": -0.51, "RPBE": -0.11}, "top": {"HSE06": 1.34, "HISS": 1.39, "r²SCAN": 1.05, "r²SCAN+rVV10": 0.9, "RPBE": 1.56}, "end": {"HSE06": -0.67, "HISS": -0.85, "r²SCAN": -0.94, "r²SCAN+rVV10": -1.08, "RPBE": -0.13}}, "agreement_of_the_functionals": {"spread_of_the_barrier": "0.27 eV, or 17% of HSE06's barrier", "all_give_the_reaction_energy_one_sign": true}, "paths": {"HSE06": {"distance_along_it_angstrom": [0.0, 2.08, 3.84, 5.59, 7.46, 8.74, 10.1], "uncorrected_energy_eV": [0.0, 0.17, 0.33, 0.2, 1.59, -0.1, -0.41], "lengths_angstrom": {"Si130–Si158": [2.38, 2.38, 2.37, 2.38, 2.65, 3.1, 3.26], "Si130–H260": [2.74, 2.63, 3.44, 2.52, 1.82, 1.47, 1.47], "Si158–F259": [3.62, 3.08, 2.54, 2.87, 1.93, 1.61, 1.58], "F259–H260": [0.94, 0.94, 0.94, 0.94, 1.16, 1.99, 2.21]}}, "r²SCAN": {"distance_along_it_angstrom": [0.0, 1.11, 2.16, 3.4, 4.65, 5.93, 7.4], "uncorrected_energy_eV": [0.0, 0.04, 0.12, 0.36, 1.42, -0.26, -0.57], "lengths_angstrom": {"Si130–Si158": [2.37, 2.38, 2.38, 2.39, 2.64, 3.06, 3.25], "Si130–H260": [2.72, 2.69, 2.73, 2.41, 1.83, 1.48, 1.47], "Si158–F259": [3.55, 3.4, 3.03, 2.52, 1.96, 1.62, 1.59], "F259–H260": [0.94, 0.94, 0.94, 0.94, 1.16, 2.0, 2.23]}}}, "hydrogen's_vibrations_in_r²SCAN": {"moving_atoms_with_all_others_held": ["H260"], "harmonic_modes_per_cm": {"start": [616, 731, 3468], "top": ["873i", 658, 1753], "end": [857, 922, 2206]}, "zero_point_energy_to_add_eV": {"barrier": {"H": -0.149, "D": -0.105}, "reverse_barrier": {"H": -0.098, "D": -0.069}, "reaction_energy": {"H": -0.051, "D": -0.036}}}, "rates": {"about": "Estimates as (kT/h) exp(−barrier/kT), with any zero-point term above, and with no entropy or tunnelling. They are for atoms that already lie as at that end, so the supply of a reactant isn't in them. A barrier under 0.15 eV has none, nor has a path with no top between its ends, or an end that is held or that lies over a dip. The isotope ratio is from the harmonic partition functions of the modes above. An error of 0.1 eV is a factor of 18 at 125 °C, and of 6 at 400 °C.", "forward at 125 °C": {"log10_per_second": {"HSE06": -5.4, "HISS": -6.3, "r²SCAN": -3.2, "r²SCAN+rVV10": -2.9, "RPBE": -6.3}, "spread_in_decades": 3.4, "rate_over_that_with_D_for_every_moving_H": 3.9}, "forward at 400 °C": {"log10_per_second": {"HSE06": 2.3, "HISS": 1.8, "r²SCAN": 3.6, "r²SCAN+rVV10": 3.8, "RPBE": 1.8}, "spread_in_decades": 2.0, "rate_over_that_with_D_for_every_moving_H": 2.4}, "reverse at 125 °C": {"log10_per_second": {"HSE06": -11.2, "HISS": -14.2, "r²SCAN": -11.0, "r²SCAN+rVV10": -10.8, "RPBE": -7.2}, "spread_in_decades": 7.0, "rate_over_that_with_D_for_every_moving_H": 2.3}, "reverse at 400 °C": {"log10_per_second": {"HSE06": -1.1, "HISS": -2.9, "r²SCAN": -1.0, "r²SCAN+rVV10": -0.9, "RPBE": 1.2}, "spread_in_decades": 4.1, "rate_over_that_with_D_for_every_moving_H": 1.8}}, "electrons_in_HSE06": {"gap of Si, eV": 1.13, "start": {"iao_charges": {"F259": -0.53, "H260": 0.47, "Si158": 1.46, "Si130": 0.48}}, "top": {"iao_charges": {"F259": -0.49, "H260": 0.26, "Si158": 1.62, "Si130": 0.53}}, "end": {"iao_charges": {"F259": -0.53, "H260": -0.13, "Si158": 1.88, "Si130": 0.74}}}, "ends_in_HSE06": {"start": [{"atom": "F259", "bonds_angstrom": {"H260": 0.939}}, {"atom": "H260", "bonds_angstrom": {"F259": 0.939}}, {"atom": "Si158", "bonds_angstrom": {"O225": 1.609, "O189": 1.622, "O238": 1.624, "Si130": 2.375}, "bond_angles_degrees": [89.9, 107.6, 107.6, 109.6, 114.2, 124.6]}, {"atom": "Si130", "bonds_angstrom": {"O181": 1.681, "Si120": 2.363, "Si158": 2.375, "Si111": 2.389}, "bond_angles_degrees": [100.6, 107.1, 109.1, 110.5, 111.3, 117.0]}], "end": [{"atom": "F259", "bonds_angstrom": {"Si158": 1.583}}, {"atom": "H260", "bonds_angstrom": {"Si130": 1.47}}, {"atom": "Si158", "bonds_angstrom": {"F259": 1.583, "O238": 1.587, "O225": 1.592, "O189": 1.626}, "bond_angles_degrees": [101.3, 102.3, 108.4, 108.5, 116.3, 120.2]}, {"atom": "Si130", "bonds_angstrom": {"H260": 1.47, "O181": 1.638, "Si111": 2.326, "Si120": 2.385}, "bond_angles_degrees": [99.5, 100.1, 104.9, 105.1, 117.5, 130.8]}]}, "near_atoms_in_HSE06_angstrom": {"start": {"H260": [0.56, 1.86, 0.52], "F259": [0.95, 1.85, 1.37], "Si158": [0.79, -1.52, 0.05], "Si130": [0.43, 0.14, -1.61], "O181": [-0.05, 1.66, -1.08], "O238": [-0.51, -2.45, 0.35], "O225": [1.61, -1.29, 1.41], "O189": [1.75, -2.33, -0.98], "O195": [-3.01, -0.45, -0.69], "Si120": [-1.13, -0.74, -3.15], "O255": [-3.02, 0.76, 1.61], "O243": [0.28, -0.42, 3.44], "Si128": [-0.54, 3.13, -1.75], "Si165": [1.75, -0.91, 2.98], "Si126": [-2.93, -1.5, -1.94], "Si111": [2.35, 0.38, -3.02], "H133": [-0.78, 4.01, -0.58], "Si153": [-1.14, -3.79, 0.99], "O202": [-2.6, -3.03, -1.47], "O140": [2.89, 0.2, 3.22], "O183": [4.39, 0.3, -0.45], "Si121": [1.99, -3.78, -1.67], "H141": [2.81, 1.0, 2.7], "O199": [-2.11, 3.07, 2.59], "O203": [-2.39, -3.35, 1.88], "Si122": [4.14, 1.22, -1.78], "O182": [3.65, 2.69, -1.27], "H139": [3.39, 2.99, 2.03], "O222": [0.0, -4.52, 1.85], "O196": [2.35, -4.79, -0.44], "Si101": [1.81, 2.17, -4.48], "O213": [-0.33, 5.07, 2.47]}, "top, those over 0.1 Å from the start": {"H260": [0.0, 0.0, 0.0], "F259": [-0.39, -0.23, 1.06], "Si158": [0.7, -1.58, 0.22], "Si130": [0.45, 0.18, -1.75], "O181": [-0.09, 1.69, -1.32], "O238": [-0.49, -2.65, 0.28], "O225": [1.71, -1.59, 1.48], "O189": [1.63, -2.18, -1.01], "O243": [0.53, -0.46, 3.57], "Si165": [1.89, -1.09, 3.01], "Si153": [-1.2, -3.92, 0.97], "O140": [3.05, 0.02, 3.1], "Si121": [1.94, -3.67, -1.62], "H141": [3.75, -0.08, 2.46], "H139": [3.44, 2.89, 2.06], "O222": [-0.1, -4.66, 1.86], "O196": [2.34, -4.64, -0.37], "O213": [-0.29, 4.97, 2.51]}, "end, those over 0.1 Å from the start": {"H260": [1.31, 0.07, -0.57], "F259": [-0.44, -0.8, 0.46], "Si158": [0.62, -1.97, 0.37], "Si130": [0.63, 0.44, -1.82], "O181": [-0.06, 1.85, -1.36], "O238": [-0.31, -3.26, 0.37], "O225": [1.63, -1.83, 1.59], "O189": [1.48, -2.19, -0.99], "Si120": [-1.05, -0.69, -3.08], "O255": [-3.09, 0.68, 1.61], "O243": [0.44, -0.45, 3.49], "Si128": [-0.54, 3.33, -1.88], "Si165": [1.81, -1.18, 3.06], "Si111": [2.47, 0.55, -3.24], "H133": [-0.75, 4.21, -0.7], "Si153": [-1.36, -4.26, 1.03], "O140": [2.99, -0.09, 3.07], "Si121": [1.92, -3.65, -1.62], "H141": [3.69, -0.24, 2.42], "O199": [-2.22, 2.97, 2.58], "O203": [-2.53, -3.46, 1.76], "Si122": [4.15, 1.31, -1.82], "O222": [-0.5, -5.09, 2.07], "O196": [2.39, -4.6, -0.36], "Si101": [1.84, 2.32, -4.62], "O213": [-0.23, 4.69, 2.71]}}, "run_times": ["r²SCAN relaxation in our DFT code (258 atoms): 66 s on 16 vCPUs (AMD EPYC).", "r²SCAN single point with a search for lower states in our DFT code, 5 runs (257 to 259 atoms): 119 to 457 s each on 16 vCPUs (AMD EPYC, AMD EPYC 9755, Intel Xeon, Intel Xeon Platinum 8259CL).", "sketches of the reaction's routes from a model of springs: 3 s on 2 vCPUs (AMD EPYC).", "searches for saddles and their ends with a learned potential, and not DFT (259 atoms): 42 s on one shared H100.", "r²SCAN single point in our DFT code, 3 runs (259 atoms): 44 to 73 s each on 16 vCPUs (AMD EPYC, AMD EPYC 9755, Intel Xeon).", "r²SCAN relaxation of a reaction's end in our DFT code, 5 runs (257 to 259 atoms): 74 to 232 s each on 16 vCPUs (AMD EPYC, Intel Xeon).", "r²SCAN elastic band in our DFT code (259 atoms): 2,399 s on 16 vCPUs (Intel Xeon).", "HSE06 relaxation in our DFT code (258 atoms): 20 s on one H100.", "HSE06 single point with a search for lower states in our DFT code (258 atoms): 34 s on one H200.", "HSE06 relaxation of a reaction's end in our DFT code, 2 runs (257 to 259 atoms): 448 to 887 s each on 16 vCPUs (AMD EPYC, Intel Xeon).", "HSE06 relaxation of a reaction's end in our DFT code (259 atoms): 16 s on one H100.", "HSE06 elastic band in our DFT code (259 atoms): 4,520 s on 32 vCPUs (AMD EPYC).", "HSE06 single point with a search for lower states in our DFT code, 4 runs (257 to 259 atoms): 720 to 1,490 s each on 32 vCPUs (AMD EPYC 9755, Intel Xeon).", "HISS single point with a search for lower states in our DFT code, 4 runs (257 to 259 atoms): 562 to 1,903 s each on 32 vCPUs (AMD EPYC, Intel Xeon).", "HISS single point with a search for lower states in our DFT code (258 atoms): 60 s on one H200.", "RPBE single point with a search for lower states in our DFT code, 5 runs (257 to 259 atoms): 65 to 253 s each on 16 vCPUs (AMD EPYC, Intel Xeon).", "r²SCAN+rVV10 single point with a search for lower states in our DFT code, 5 runs (257 to 259 atoms): 100 to 435 s each on 16 vCPUs (AMD EPYC, Intel Xeon).", "r²SCAN displacements of hydrogen in our DFT code, 3 runs (259 atoms): 142 to 313 s each on 16 vCPUs (AMD EPYC, Intel Xeon)."]}